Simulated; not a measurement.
{"formula": "PbO2", "space_group": "Pbcn", "property": "surface energy and work function", "of": {"face": "(1 2 0)", "terminations": ["O, with O at 0.09 Å and O at 0.30 Å beneath it as cut", "Pb, with Pb at 0.55 Å beneath it as cut"]}, "method": {"name": "r²SCAN on a slab", "program": "dft", "known_error": "In our r²SCAN tests, work functions were 0.2 eV too low on average and up to 0.7 (37 faces of 16 crystals), and five elements' mean surface energies within 21% of measurement; compounds' are untested."}, "notes": ["The surface stress is rough: in our test on one face of a metal, it went from 0.8 to 1.9 N/m with the mesh and the thickness.", "The cut breaks 15.6 Pb–O (2.14 to 2.24 Å) bonds per nm², for the two new faces together.", "The slab's two sides differ, so its energy and stress are their means, and any pair of numbers is in the order of the terminations.", "The slab is bare and stoichiometric. A learned potential (PET-OMat) chose its cut and starting positions, from which r²SCAN relaxed it, with its middle held. A reconstruction may have been missed, and no other thickness was tried.", "The values leave out spin–orbit coupling."], "caution": "Some of these results are doubtful; see the notes after them.", "structure": {"cell": {"a": 5.044, "b": 5.949, "c": 5.479}, "sites": [["Pb", "4c", 0, 0.179, 0.25], ["O", "8d", 0.2325, 0.0958, 0.5722]], "relaxed_in": "r²SCAN", "starting_structure": "a measured one from the Crystallography Open Database", "slab": {"atoms": 48, "thickness_A": 10.2, "surface_cell": {"a": 5.48, "b": 11.71, "gamma": 90.0}}}, "values": {"mean_surface_energy_J_per_m2": 0.82, "work_function_eV": null, "mean_tensile_surface_stress_averaged_over_directions_N_per_m": 0.3, "outer_atoms_move_out_from_slab_middle_A": [{"O": 0.64}, {"Pb": 0.06}]}, "ground_state": {"method": "r²SCAN", "program": "dft", "energy_above_hull_meV_per_atom": 0, "magnetic_order": "none"}, "notes_on_the_results": {"notes": ["The crystal has next to no gap, but the slab has one of 0.54 eV, and its Fermi level is taken at the middle of that. So its levels are unreliable, and aren't given as values.", "Relaxing forms new O–O bonds of 1.21 Å.", "It moves O atoms by up to 4.4 Å, so the values are of a face that has rearranged, and may no longer end as it was cut.", "The crystal has no moments, but the slab lies lower with spin, which was started as parallel moments on the O atoms that had paired up. No other start was tried. It ends with a net moment of 4.0 μB. Within atomic spheres, the moments' sizes are 0.56 to 0.57 μB on 4 paired O.", "In the relaxed slab 2 O₂ lie 3.06 to 3.35 Å from any other atom. So the values are those of an oxygen-poor face together with molecular O₂, loose or weakly bound, which a real face may lose.", "The remaining notes are on the crystal's structure and ground state.", "The ground state's bands, in r²SCAN, touch or overlap only slightly, and that functional can close a real gap."]}, "run_times": {"this_property": ["The learned potential PET-OMat, first guess at the structure, which DFT may not use (12 atoms): 8 s on 4 vCPUs (Intel Xeon).", "The learned potential PET-OMat, screening and relaxations of candidate slabs, 4 runs (at most 112 atoms): from 36 s (1 face) to 7.5 min (13 faces) on 16 vCPUs, summing to 13 min.", "r²SCAN relaxation in a fixed cell, 4 runs (cell with vacuum): from 14 s (24 atoms, 56 k-points, 6 steps) to 53 min (48 atoms, 28 k-points, spin-polarised, 44 steps) on 16 vCPUs, summing to 57 min.", "r²SCAN single point, 2 runs: 86 s (12 atoms, 1,300 k-points) and 11 min (48 atoms, 28 k-points, cell with vacuum) on 4 vCPUs (Intel Xeon).", "r²SCAN single point, 6 runs: from 18 s (24 atoms, 110 k-points, cell with vacuum) to 14 min (48 atoms, 50 k-points, spin-polarised, cell with vacuum) on 16 vCPUs, summing to 18 min.", "r²SCAN single point with band energies, 3 runs (cell with vacuum): from 22 s (24 atoms, 110 k-points, bands at 28 k-points) to 4.2 min (48 atoms, 50 k-points, bands at 22 k-points, spin-polarised) on 16 vCPUs (AMD EPYC), summing to 5.1 min.", "Together these used 26 vCPU-hours.", "These runs were for 3 cuts of its faces together."]}}